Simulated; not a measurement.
{"formula": "NiSeO3", "space_group": "C2/m", "property": "band gap", "method": {"name": "HSE06, without phonons or spin–orbit coupling", "program": "dft", "known_error": "In our tests on 44 magnetic insulators of 3d metals, HSE06 missed the measured gap, mostly an edge of absorption, by 0.7 eV on average, and was usually too wide."}, "notes": ["Whether the gap is direct is judged in the zone of the magnetic cell, which is twice as large as the crystal's primitive cell and folds its bands.", "Excitations within a partly filled d shell can absorb light far below this gap.", "The remaining notes are on the crystal's structure and ground state.", "r²SCAN+U+rVV10 can choose the wrong magnetic order, or give one to a crystal that really has none."], "caution": "The crystal's structure or ground state is in some doubt; see the notes after the results.", "values": {"band_gap_eV": 4.1, "gap_type": "indirect, but nearly direct", "least_direct_gap_eV": 4.11, "sizes_of_the_largest_moments_within_atomic_spheres_μB": {"Ni": 1.7}}, "measured": ["Measured on SeNiO3 (perovskite, Pnma): ordered moment 2.11 μB (for Ni, 2.3 K, neutron powder diffraction).", "Measured on NiSeO3 (Pnma): ordered moment 2.11 μB (for Ni, 2.3 K, neutron powder diffraction)."], "structure": {"cell": {"a": 6.069, "b": 7.515, "c": 5.9, "beta": 106.21}, "sites": [["Ni", "4e", 0.25, 0.25, 0], ["Se", "4i", 0.2106, 0, 0.3448], ["O", "4i", 0.3392, 0, 0.1171], ["O", "8j", 0.0517, 0.1876, 0.2489]], "relaxed_in": "r²SCAN+U+rVV10 (U = 2.4 eV on Ni)", "starting_structure": "a calculated one from the Alexandria database"}, "ground_state": {"method": "r²SCAN+U+rVV10", "program": "dft", "energy_above_hull_meV_per_atom": 90, "band_gap_eV": 3.03, "magnetic_order": "antiferromagnetic"}, "notes_on_the_results": {"notes": ["The remaining notes are on the crystal's structure and ground state.", "The crystal lies 90 meV per atom above another structure of this formula, one from the Materials Project in space group Pnma."]}, "run_times": {"this_property": ["HSE06 single point with band energies (20 atoms, 3×3×3 k-mesh, bands at 7 k-points, spin-polarised): 85 s on 16 vCPUs (Intel Xeon)."]}}